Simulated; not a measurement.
{"formula": "Ca2Au7Sn2", "space_group": "C2/m", "property": "Mössbauer parameters", "of": {"nucleus": "119Sn"}, "method": {"name": "r²SCAN", "program": "dft", "known_error": "In our tests its isomer shifts missed 27 measured ones by 0.12 mm/s on average, and its splittings were typically a quarter off, and too large for tin(II)."}, "notes": ["The parameters are for atoms at rest. Velocities are for the γ ray of 23.87 keV. The splitting has the sign of eQVzz, for the excited level's tabulated quadrupole moment Q of −132 mb (Stone, IAEA, INDC(NDS)-0833, 2021).", "The isomer shift is against CaSnO₃ or SnO₂, from the density at the nucleus by a straight line that is fitted to the measured shifts of 27 sites. How well it ranks similar crystals hasn't been tested.", "Spin–orbit coupling is left out, which can move the gradients at and beside Au and Sn. In our tests it moved some heavy elements' by next to nothing, and Bi's in Bi₂Se₃ by over half."], "values": {"sites": {"Sn": {"isomer_shift_mm_per_s": 2.35, "quadrupole_splitting_mm_per_s": -1.67, "Vzz_1e21_V_per_m2": 20.2, "asymmetry": 0.11, "Vzz_axis": "at 82° to its shortest bond (to Au)"}}}, "structure": {"cell": {"a": 10.31, "b": 9.492, "c": 5.467, "beta": 117.95}, "sites": [["Ca", "4g", 0, 0.2095, 0], ["Au", "2c", 0, 0, 0.5], ["Au", "4i", 0.2524, 0, 0.0276], ["Au", "8j", 0.1646, 0.2452, 0.6579], ["Sn", "4i", 0.3441, 0, 0.5973]], "relaxed_in": "r²SCAN", "starting_structure": "a calculated one from the Alexandria database"}, "ground_state": {"method": "r²SCAN", "program": "dft", "energy_above_hull_meV_per_atom": 44, "magnetic_order": "none"}, "notes_on_the_results": {"notes": ["By Löwdin's projections, Sn's valence shell holds 1.67 s and 2.89 p electrons, of which the p orbital along the axis of Vzz holds 0.83 electrons, and the two across it 1.03 each on average. These counts move charge from anions to cations, so they compare only between sites with like neighbours, and to about 0.03 electron. In our tests such counts followed large changes of a gradient, but not always those of about 10%. In a few test crystals an s electron was worth about +3.6 mm/s of shift, and a p electron −0.4."]}, "run_times": {"this_property": ["r²SCAN single point with electric field gradients, 2 runs (11 atoms): 15 s (441 k-points) and 23 s (847 k-points) on 16 vCPUs (AMD EPYC).", "r²SCAN single point (11 atoms, 441 k-points): 22 s on 16 vCPUs (AMD EPYC).", "Together these used 16 vCPU-minutes."]}}